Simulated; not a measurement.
{"formula": "BiIn2GaS6", "space_group": "P2_1/m", "property": "relaxed structure and formation energy", "method": {"name": "r²SCAN+rVV10", "program": "dft", "known_error": "On layered crystals in our tests, it missed measured formation enthalpies by 0.08 eV per atom and volumes by 1.9% on average. Its competing phases and elements may have used any of our builds. Put on one zero, their energies agreed within 0.13 meV per atom in nine of ten, but about one magnetic run in fifty ended in another state."}, "notes": ["A learned potential took the relaxation's first steps, and DFT finished it. No distortion of lower symmetry was looked for, except any that an order of spins or orbitals brings, so the crystal may be unstable against one.", "The values with spin–orbit coupling rest on a further run, with no atom moved. All the others leave it out. In our tests on four compounds of Pb, formation energies lay 0.12 eV per atom below measured enthalpies on average without the coupling, and 0.03 below with it.", "The hull is built from a list of measured and predicted phases of these elements, in the same method. Most of those were relaxed by a learned potential and then loosely by DFT, which in a few left the potential's cell as it was.", "Without spin–orbit coupling, which lowers free atoms of Tl, Pb, Bi and Po, the cohesive energy is too high.", "A label such as In1 counts that element's sites, in the structure's order.", "Our list of phases has no other structure of this formula, so none was compared.", "Without spin–orbit coupling, the gap in r²SCAN+rVV10 of a compound of Pb, Bi or Po can be far wider than the real one, as it is in PbTe and Bi₂Te₃.", "With spin–orbit coupling a gap in r²SCAN+rVV10 is usually too narrow, so it needn't be nearer the real one than the gap without."], "values": {"formation_energy_eV_per_atom": -0.716, "energy_above_hull_meV_per_atom": 0, "cohesive_energy_eV_per_atom": 3.65, "band_gap_eV": 2.22, "gap_is_direct": false, "least_direct_gap_eV": 2.26, "density_g_per_cm3": 4.99, "volume_Å3_per_atom": 23.3, "magnetic_order": "none", "formation_energy_with_spin_orbit_eV_per_atom": -0.685, "band_gap_with_spin_orbit_eV": 1.91, "least_direct_gap_with_spin_orbit_eV": 1.99, "dimensions_of_bonding": 2, "is_polar": false, "nearest_neighbours_Å": {"Ga–S": 2.24, "In–S": 2.54, "Bi–S": 2.66}, "neighbours": {"Bi": "7 S (3 at 2.66 to 2.67 and 4 at 3.11 to 3.22 Å)", "In1 and In2": "6 S at 2.54 to 2.72 Å [InS₆ octahedron, angles 84 to 101°]", "Ga": "4 S (1 at 2.24, 2 at 2.32 and 1 at 2.34 Å) [GaS₄ tetrahedron, angles 100 to 116°]", "S1": "1 In at 2.59 Å and 2 Bi at 2.66 Å", "S2": "2 Ga at 2.32 Å (110° apart) and 1 In at 2.71 Å", "S3": "1 Ga at 2.34 Å and 3 In (2 at 2.63 and 1 at 2.72 Å)", "S4": "1 Ga at 2.24 Å and 2 In at 2.54 Å", "S5": "3 In (1 at 2.59 and 2 at 2.62 Å) and 2 Bi at 3.22 Å", "S6": "3 Bi (1 at 2.67 and 2 at 3.11 Å) and 2 In at 2.68 Å"}, "shortest_distances_of_other_pairs_Å": {"In–Ga": 3.45, "In–In": 3.71, "Bi–Bi": 3.8, "Ga–Ga": 3.8, "Bi–In": 3.85}, "lowest_mixture_of_other_formulas": [{"formula": "BiInS3", "space_group": "Pnma", "share_of_atoms": 0.5, "formation_energy_eV_per_atom": -0.623, "structure_is_by_analogy": true}, {"formula": "InGaS3", "space_group": "Cmc2_1", "share_of_atoms": 0.5, "formation_energy_eV_per_atom": -0.803, "structure_is_from": "the Materials Project"}], "energy_above_that_mixture_meV_per_atom": -3}, "structure": {"cell": {"a": 11.186, "b": 3.8, "c": 12.283, "beta": 116.81}, "sites": [["Bi", "2e", 0.0936, 0.25, 0.388], ["In", "2e", 0.2401, 0.25, 0.7764], ["In", "2e", 0.4498, 0.25, 0.3563], ["Ga", "2e", 0.6666, 0.25, 0.9058], ["S", "2e", 0.0109, 0.25, 0.7803], ["S", "2e", 0.2381, 0.25, 0.1309], ["S", "2e", 0.4584, 0.25, 0.7336], ["S", "2e", 0.6418, 0.25, 0.0769], ["S", "2e", 0.656, 0.25, 0.5688], ["S", "2e", 0.8593, 0.25, 0.396]], "relaxed_in": "r²SCAN+rVV10", "before_relaxation": {"source": "a calculated one from the Materials Project", "space_group": "P2_1/m", "cell": {"a": 11.382, "b": 3.843, "c": 12.466, "beta": 116.74}, "sites": [["Bi", "2e", 0.0899, 0.25, 0.3876], ["In", "2e", 0.2423, 0.25, 0.7763], ["In", "2e", 0.4489, 0.25, 0.3569], ["Ga", "2e", 0.6684, 0.25, 0.9063], ["S", "2e", 0.0134, 0.25, 0.7786], ["S", "2e", 0.2384, 0.25, 0.1315], ["S", "2e", 0.4619, 0.25, 0.7355], ["S", "2e", 0.6429, 0.25, 0.0771], ["S", "2e", 0.6554, 0.25, 0.5677], ["S", "2e", 0.8588, 0.25, 0.3967]]}}, "notes_on_the_results": {"notes": ["Through its 7 S, Bi shares faces with 2 Bi, edges with 2 Bi and 4 In, and corners with 6 In. Through its 6 S, In1 shares edges with 3 Bi and 2 In, and corners with 2 Bi, 2 In (In–S–In 130°) and 3 Ga. Through its 6 S, In2 shares edges with 1 Bi, 4 In and 2 Ga, and corners with 4 Bi and 2 In (In–S–In 130°). Through its 4 S, Ga shares edges with 2 In, and corners with 3 In and 2 Ga (Ga–S–Ga 110°).", "The strongest bonds, judged by their lengths, form layers, and the shortest contact between those is Bi–S at 3.11 Å. The longer bonds between the layers would make it count as three-dimensional if all were about 0.1 Å shorter, so calling it layered says little about how firmly the layers hold.", "The formation energy is relative to rhombohedral Bi, fcc In, α-Ga and orthorhombic S₈.", "No moments survive from a start with parallel spins.", "The band gap is indirect, from a point near k = (0.45, 0.25, −0.47) to a point near k = (0.2, 0, 0.03). The least direct gap lies at a point near k = (0.1, 0, 0.02). Here k is in the reciprocal axes of the conventional cell."]}, "run_times": {"relaxation_and_ground_state": ["r²SCAN+rVV10 single point, 2 runs (20 atoms, 18 k-points): 6 s and 11 s (spin-polarised) on 4 vCPUs (AMD EPYC 9R45).", "r²SCAN+rVV10 relaxation (20 atoms, 18 k-points, 10 steps): 39 s on 4 vCPUs (Intel Xeon 6975P-C).", "r²SCAN+rVV10 relaxation (20 atoms, 84 k-points, 2 steps): 24 s on 16 vCPUs (Intel Xeon).", "r²SCAN+rVV10 single point with band energies, 3 runs (20 atoms, 24 k-points): from 36 s (bands at 57 k-points) to 63 s (bands at 52 k-points) on 4 vCPUs (Intel Xeon), summing to 2.2 min.", "r²SCAN+rVV10+SOC single point with band energies (20 atoms, 18 k-points, bands at 16 k-points): 15 s on 16 vCPUs (AMD EPYC).", "r²SCAN+rVV10+SOC single point with band energies (20 atoms, 18 k-points, with a search for the band edges over many further k-points): 4 s on one H100 GPU.", "Together these used 23 vCPU-minutes and 4 s of an H100."]}}